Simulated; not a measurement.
{"formula": "HgO", "space_group": "P3_221", "property": "phonon spectrum", "method": {"name": "harmonic phonons by finite displacements in r²SCAN+rVV10", "program": "The DFT code for the forces and phonopy 4.13 for the dynamical matrices, with our own scripts for the force constants, their interpolation and the sums", "known_error": "In our tests of r²SCAN on insulators without moments, the highest optical frequency at Γ, without any longitudinal shift, was typically 1.3% from the measured one (91 crystals) and the entropy at 298 K 1.2% (62), with nine in ten within about 6 and 4%, but one soft polar mode was 30% too low. Those tests had phonopy's usual interpolation, and not this one, which hasn't been tested against measurement. It's least sure for the softest sound waves, which it can make too stiff or too soft, and so for the displacements, above all in layers, chains or molecules."}, "notes": ["The force constants are from frozen waves at 4 distinct wavevectors, on a superlattice that is at least 7 Å across.", "The LO–TO splitting is from Born charges and ε∞ found by perturbation theory with r²SCAN.", "The optical frequencies at Γ are without the shift of the longitudinal modes.", "The sums over the modes are given whether or not the crystal survives to each temperature, and leave out anharmonicity and thermal expansion.", "An instability between the calculated wavevectors could be missed, as could a weak one to a uniform strain.", "The Debye temperature is that of a Debye spectrum with the same mean frequency, and can lie far from the usual one, which rests on the sound waves.", "The values leave out spin–orbit coupling.", "The remaining notes are on the crystal's structure and ground state.", "The gap in r²SCAN+rVV10 is typically 20 to 30% too narrow, by our tests."], "caution": "Some of these results are doubtful; see the notes after them.", "values": {"has_imaginary_modes": false, "highest_frequency_cm-1": 641, "optical_frequencies_at_gamma_cm-1": [41, 54, 54, 63, 110, 110, 146, 170, 170, 385, 444, 444, 565, 586, 586], "highest_longitudinal_frequency_at_gamma_cm-1": 641, "frequencies_at_zone_boundary_cm-1": {"A": [21, 21, 25, 25, 53, 53, 77, 77, 138, 164, 169, 169, 404, 404, 473, 557, 625, 625], "L": [36, 48, 51, 53, 75, 81, 88, 100, 122, 178, 195, 212, 434, 462, 490, 513, 569, 572], "M": [37, 40, 50, 67, 75, 82, 88, 100, 108, 173, 202, 216, 431, 473, 474, 529, 553, 579]}, "dispersion_cm-1": {"(ζ, 0, 0)": {"ζ = 0": [0, 0, 0, 41, 54, 54, 63, 110, 110, 146, 170, 216, 385, 444, 472, 565, 586, 600], "ζ = 1/8*": [13, 14, 29, 46, 56, 58, 66, 109, 110, 156, 172, 218, 395, 447, 472, 560, 581, 592], "ζ = 1/4*": [22, 27, 51, 56, 63, 68, 74, 106, 111, 171, 179, 221, 415, 456, 474, 547, 571, 580], "ζ = 3/8*": [32, 37, 51, 66, 71, 79, 84, 101, 109, 173, 194, 219, 427, 467, 476, 533, 558, 579], "ζ = 1/2": [37, 40, 50, 67, 75, 82, 88, 100, 108, 173, 202, 216, 431, 473, 474, 529, 553, 579]}, "(ζ, ζ, 0)": {"ζ = 0": [0, 0, 0, 41, 54, 54, 63, 110, 110, 146, 170, 216, 385, 444, 472, 565, 586, 600], "ζ = 1/6*": [21, 35, 56, 58, 63, 71, 76, 107, 108, 174, 185, 219, 422, 457, 476, 542, 568, 577], "ζ = 1/4*": [22, 51, 61, 67, 75, 77, 83, 103, 104, 183, 201, 215, 440, 463, 475, 533, 550, 576], "ζ = 1/3*": [15, 60, 60, 75, 77, 77, 83, 101, 101, 188, 210, 210, 449, 468, 468, 538, 538, 576], "ζ = 1/2": [37, 40, 50, 67, 75, 82, 88, 100, 108, 173, 202, 216, 431, 473, 474, 529, 553, 579]}, "(0, 0, ζ)": {"ζ = 0": [0, 0, 0, 42, 54, 54, 63, 110, 110, 170, 170, 174, 385, 444, 444, 586, 586, 641], "ζ = 1/8*": [5, 6, 13, 40, 47, 60, 65, 99, 120, 169, 169, 174, 386, 434, 455, 576, 597, 640], "ζ = 1/4*": [11, 12, 23, 39, 40, 63, 69, 89, 129, 167, 169, 172, 390, 423, 464, 566, 607, 637], "ζ = 3/8*": [16, 18, 25, 33, 44, 61, 73, 81, 136, 165, 169, 171, 396, 413, 471, 559, 617, 632], "ζ = 1/2": [21, 21, 25, 25, 53, 53, 77, 77, 138, 164, 169, 169, 404, 404, 473, 557, 625, 625]}}, "density_of_states": {"bin_width_cm-1": 40, "percent_of_modes": [9, 25, 14, 2, 10, 6, 0, 0, 0, 0, 5, 9, 3, 6, 9, 0]}, "mean_frequency_cm-1": 235, "mean_frequency_by_element_cm-1": {"Hg": 90, "O": 380}, "debye_temperature_of_the_mean_frequency_K": 451, "widest_gap_cm-1": 164, "branch_groups": [{"branches": 9, "range_cm-1": [0, 138], "kinetic_energy_percent": {"Hg": 93}}, {"branches": 3, "range_cm-1": [146, 221], "kinetic_energy_percent": {"O": 94}}, {"branches": 3, "range_cm-1": [385, 490], "kinetic_energy_percent": {"O": 94}}, {"branches": 3, "range_cm-1": [513, 641], "kinetic_energy_percent": {"O": 93}}], "zero_point_energy_meV_per_atom": 43.8, "vibrational_free_energy_meV_per_atom": {"50 K": 42, "100 K": 36, "200 K": 14, "298 K": -18, "600 K": -155, "1000 K": -394}, "vibrational_entropy_J_per_K_mol_atoms": {"50 K": 7.4, "100 K": 15.6, "200 K": 26.9, "298 K": 35.0, "600 K": 51.0, "1000 K": 63.3}, "isochoric_heat_capacity_J_per_K_mol_atoms": {"50 K": 9.5, "100 K": 14.0, "200 K": 18.8, "298 K": 21.4, "600 K": 23.9, "1000 K": 24.5}, "isochoric_specific_heat_at_298_K_J_per_g_K": 0.197, "mean_on_site_force_constant_N_per_m": {"Hg": 210, "O": 164}, "rms_displacement_along_one_axis_at_298_K_Å": {"Hg": 0.127, "O": 0.144}, "rms_displacement_along_one_axis_at_0_K_Å": {"Hg": 0.038, "O": 0.066}, "rms_displacement_by_axis_at_298_K_Å": {"Hg": {"c": 0.129, "perpendicular to c": 0.126}, "O": {"c": 0.143, "perpendicular to c": 0.144}}}, "measured": ["Measured on HgO (Pnma): heat capacity 44.4 J/(mol K), or 22.2 J/(K·mol of atoms).", "Measured on HgO (Pnma): heat capacity 10.85 cal/(mol K) (296 K, mean value over a temperature interval).", "Measured on HgO (red orthorhombic, Pnma): heat capacity 44.06 J/(mol K) (single crystal, 298 K).", "Measured: standard entropy 71.1 J/(mol K) (red, hexagonal, 298 K).", "Measured: standard entropy 73.2 J/(mol K) (trigonal, 298.15 K).", "Measured: standard entropy 71.1 J/(mol K), or 35.5 J/(K·mol of atoms) (red, hexagonal, 298 K)."], "structure": {"cell": {"a": 3.567, "c": 8.732}, "sites": [["Hg", "3a", 0.2426, 0, "2/3"], ["O", "3b", 0.537, 0, "1/6"]], "relaxed_in": "r²SCAN+rVV10", "starting_structure": "a calculated one from the Materials Project"}, "ground_state": {"method": "r²SCAN+rVV10", "program": "dft", "energy_above_hull_meV_per_atom": 0, "magnetic_order": "none"}, "notes_on_the_results": {"notes": ["For the interpolation, each force constant, apart from the dipoles' part, which is summed by Ewald's method, is shared among its pair's periodic images, with weights that fall as the seventh power of their distance, and the shares are then adjusted to meet Born and Huang's conditions of rotational invariance and zero stress. That leaves the modes at the superlattice's own wavevectors as they were calculated.", "The zone's boundary is listed only where a wave doubles the cell. The softest mode there has 92% of its kinetic energy on Hg, and moves the atoms mostly perpendicular to c.", "The displacements are rough, since they rest on long waves that slide layers, chains or molecules past one another.", "The dispersion's lines are in the reciprocal axes of the conventional cell, and run from Γ up to the wave that doubles the primitive cell. A point with * is interpolated, which is least sure for the lowest branches, and can make a real mode imaginary, or an imaginary one real. At ζ = 0 the longitudinal modes have their shift for that direction. On a superlattice under 10 Å across, a low mode with * can be off by half or more, as one was in our test of HfVGe."]}, "run_times": {"this_property": ["r²SCAN+rVV10 single point, 9 runs (6 atoms, 288 k-points): 15 to 75 s each on 4 vCPUs (AMD EPYC), summing to 8.5 min.", "r²SCAN+rVV10 single point, 22 runs (12 atoms, 144 k-points): 22 s to 1.7 min each on 16 vCPUs, summing to 15 min.", "r²SCAN DFPT permittivity and Born charges with their ground state (6 atoms, 144 k-points, 192-point k-mesh for the field's response in a reduced basis): 71 s on 4 vCPUs (AMD EPYC).", "phonopy, phonon spectrum and thermal properties from given force constants (6 atoms): 2 s on 4 vCPUs (Intel Xeon).", "phonopy, phonon spectrum and thermal properties from given force constants (6 atoms): 16 s on 1 vCPU (Intel Xeon).", "phonopy, phonon density of states from given force constants (6 atoms): 5 s on 1 vCPU (Intel Xeon).", "phonopy, phonon dispersion from given force constants (6 atoms): 1 s on 1 vCPU (Intel Xeon).", "Together these used 4.8 vCPU-hours."]}}